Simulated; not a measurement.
{"formula": "Sr2PdTiO6", "space_group": "I4/m", "property": "relaxed structure and formation energy", "method": {"name": "r²SCAN", "program": "dft", "known_error": "On oxides and halides in our tests, it missed measured formation enthalpies by 0.07 eV per atom and volumes by 1% on average. Its competing phases and elements may have used any of our builds. Put on one zero, their energies agreed within 0.13 meV per atom in nine of ten, but about one magnetic run in fifty ended in another state."}, "notes": ["The hull is built from a list of measured and predicted phases of these elements, in the same method. Most of those were relaxed by a learned potential and then loosely by DFT, which in a few left the potential's cell as it was.", "In our tests the cohesive energies of 22 transition metals missed by 0.4 eV per atom on average, and a compound carries its elements' errors in proportion.", "A label such as O1 counts that element's sites, in the structure's order."], "caution": "Some of these results are doubtful; see the notes after them.", "values": {"formation_energy_eV_per_atom": -2.537, "energy_above_hull_meV_per_atom": 4, "cohesive_energy_eV_per_atom": 5.48, "band_gap_eV": 1.04, "gap_is_direct": false, "least_direct_gap_eV": 1.05, "density_g_per_cm3": 5.9, "volume_Å3_per_atom": 11.97, "magnetic_order": "none", "dimensions_of_bonding": 3, "is_polar": false, "nearest_neighbours_Å": {"Ti–O": 1.94, "Pd–O": 1.99, "Sr–O": 2.6}, "neighbours": {"Sr": "12 O (4 at 2.60, 4 at 2.76 and 4 at 2.96 Å) [SrO₁₂ cuboctahedron]", "Pd": "6 O at 1.99 Å [PdO₆ octahedron]", "Ti": "6 O (4 at 1.94 and 2 at 1.95 Å) [TiO₆ octahedron]", "O1": "1 Ti at 1.95 Å, 1 Pd at 1.99 Å (Ti–O–Pd 180°) and 4 Sr at 2.76 Å", "O2": "1 Ti at 1.94 Å, 1 Pd at 1.99 Å (Ti–O–Pd 165°) and 4 Sr (2 at 2.60 and 2 at 2.96 Å)"}, "shortest_distances_of_other_pairs_Å": {"Sr–Pd": 3.39, "Sr–Ti": 3.39, "Sr–Sr": 3.9, "Pd–Ti": 3.9}, "lowest_mixture_of_other_formulas": [{"formula": "Sr4PdTi3O12", "space_group": "P-1", "share_of_atoms": 0.667, "formation_energy_eV_per_atom": -2.998, "structure_is_by_analogy": true}, {"formula": "Sr2Pd3O8", "space_group": "C2/m", "share_of_atoms": 0.2, "formation_energy_eV_per_atom": -1.389, "structure_is_from": "Alexandria"}, {"formula": "Sr7Pd4O15", "space_group": "Pc", "share_of_atoms": 0.133, "formation_energy_eV_per_atom": -1.985, "structure_is_by_analogy": true}], "energy_above_that_mixture_meV_per_atom": 4}, "structure": {"cell": {"a": 5.511, "c": 7.886}, "sites": [["Sr", "4d", 0, 0.5, 0.25], ["Pd", "2a", 0, 0, 0], ["Ti", "2b", 0, 0, 0.5], ["O", "4e", 0, 0, 0.2524], ["O", "8h", 0.2202, 0.2856, 0]], "relaxed_in": "r²SCAN", "before_relaxation": {"source": "a calculated one, made by putting other elements into a structure from the Materials Project or the Crystallography Open Database and relaxing it with the learned potential PET-OMat", "space_group": "I4/m", "cell": {"a": 5.566, "c": 7.985}, "sites": [["Sr", "4d", 0, 0.5, 0.25], ["Pd", "2a", 0, 0, 0], ["Ti", "2b", 0, 0, 0.5], ["O", "4e", 0, 0, 0.2526], ["O", "8h", 0.2145, 0.2916, 0]]}}, "notes_on_the_results": {"notes": ["A learned potential took the relaxation's first steps, and DFT finished it. Its relaxation looked for no distortion of lower symmetry, except any that an order of spins or orbitals brings. A separate calculation of its harmonic phonons, in the same method, gave an imaginary mode. That may mean that the crystal would distort at 0 K. These values are for the structure as given.", "Through its 12 O, Sr shares faces with 6 Sr, 4 Pd and 4 Ti, and corners with 12 Sr. Through its 6 O, Pd shares faces with 8 Sr, and corners with 6 Ti. Through its 6 O, Ti shares faces with 8 Sr, and corners with 6 Pd.", "The formation energy is relative to fcc Sr (ferromagnetic in r²SCAN, unlike the real metal; the moments lower that metal by about 8 meV per Sr atom), fcc Pd (ferromagnetic in r²SCAN, unlike the real metal; the moments lower that metal by about 10 meV per Pd atom), ω-Ti (lower in r²SCAN than its usual form) and O₂ molecules.", "Another structure of this formula, one built by analogy with a form of Sr₂CePdO₆, in space group P2_1/c, is level with the crystal, and has nearly the same volume.", "No moments survive from a start with parallel spins.", "The band gap is indirect, from the zone-boundary point k = (0, 0, 1) to Γ. The least direct gap lies at the zone-boundary point k = (0, 0, 1). Here k is in the reciprocal axes of the conventional cell.", "In our tests on compounds of Rh, Ir, Pd, Pt or Au with oxygen or a halogen, so narrow a gap in r²SCAN was typically 45 to 65% narrower than HSE06's, which may itself be too wide."]}, "run_times": {"relaxation_and_ground_state": ["The learned potential PET-MAD, first guess at the structure, which DFT may not use (10 atoms): 12 s on 4 vCPUs (AMD EPYC).", "r²SCAN single point, 2 runs (10 atoms): 9 s (4×4×4 k-mesh, spin-polarised) and 11 s (300 k-points) on 4 vCPUs (AMD EPYC).", "r²SCAN relaxation (10 atoms, 4×4×4 k-mesh, 5 steps): 10 s on 4 vCPUs (AMD EPYC).", "r²SCAN single point with band energies, 2 runs (10 atoms, 4×4×4 k-mesh): 9 s (bands at 53 k-points) and 13 s (bands at 80 k-points) on 4 vCPUs (AMD EPYC).", "Together these used 4.3 vCPU-minutes."]}}